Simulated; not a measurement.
{"formula": "CsYTe3O8", "space_group": "R-3", "property": "the band gap in LAK, TASK, mTASK or HLE17, semilocal stand-ins for a hybrid", "method": {"name": "a meta-GGA made for gaps, starting from the crystal as relaxed in r²SCAN", "program": "VASP 6.6.1", "settings": {"functional": "LAK"}, "run_in": "LAK", "in_general": "Each meta-GGA is self-consistent on the ground state's structure and magnetic order, without spin–orbit coupling. Against measured gaps, our mean signed errors for s–p semiconductors and for insulators over 4.5 eV were: TASK +0.1 and −0.5 eV, mTASK +0.4 and +0.5, LAK −0.2 and −2.4, HLE17 −0.3 and −1.7, and r²SCAN −0.6 and −2.5. All were low for oxides with empty d shells, and TASK averaged −0.7 in oxides and fluorides. VASP gives the levels, and our own scripts find the band edges. Any check in GPAW calls Libxc through a wrapper of our own for LAK and HLE17, and makes some of its PAW files afresh."}, "values": {"band_gap_in_LAK_in_eV": 4.0, "excess_of_the_least_direct_gap_over_the_band_gap_in_LAK_in_eV": 0.05}, "structure": {"cell": {"a": 7.341, "c": 29.149}, "sites": [["Cs", "6c", 0, 0, 0.1422], ["Y", "3a", 0, 0, 0], ["Y", "3b", 0, 0, 0.5], ["Te", "18f", 0.0011, 0.4972, 0.9402], ["O", "6c", 0, 0, 0.261], ["O", "6c", 0, 0, 0.383], ["O", "18f", 0.0062, 0.2486, 0.9515], ["O", "18f", 0.0413, 0.5244, 0.1227]], "relaxed_in": "r²SCAN", "starting_structure": "a measured one from the Crystallography Open Database"}, "notes_on_the_results": {"notes": ["Band gap in LAK, by VASP, on the structure that r²SCAN gave: 4.00 eV, indirect, from a point near k = (0, 0.38, 0.58) to a point near k = (0.65, −0.3, 0.48). The least direct gap is 4.05 eV, at a point near k = (0.48, −0.19, 0.17). Here k is in the reciprocal axes of the conventional cell.", "Band gap in r²SCAN itself, by our DFT code in the ground state: 3.85 eV, indirect, from a point near k = (0, 0.39, 0.55) to a point near k = (0.65, −0.29, 0.49)."]}, "run_times": {"this_calculation": ["VASP, LAK ground state and band-edge search (26 atoms, 25 k-points): 26 min on 16 vCPUs (AMD EPYC)."]}}